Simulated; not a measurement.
{"formula": "Hg2In2PaI6", "space_group": "C2/m", "property": "Bader charges", "method": {"name": "r²SCAN+rVV10, with Bader's analysis of the density", "program": "our DFT code", "known_error": "In our tests on over 100 crystals, our DFT code's and VASP's mean charges of an element differed by 0.01 e in the median, and by about 0.3 e at most, in perchlorates, where our DFT code's match a calculation with all the electrons."}, "notes": ["A Bader charge is not an oxidation state: in a salt it's usually smaller, and in an alloy it also counts how the atoms share the space.", "Our own script averages the atoms' charges, and gives any maximum of the density on a bond between two like atoms of a non-metal or metalloid to those atoms.", "The values leave out spin–orbit coupling.", "The remaining notes are on the crystal's structure and ground state.", "Few compounds of Pa have been made, so a missing competing phase is likelier than usual.", "A partly filled 5f shell has several states in r²SCAN, and a calculation can end in one that is up to 0.1 eV per atom above the lowest, with another gap and another ranking of the magnetic orders.", "r²SCAN puts the filled 5f levels of protactinium too high and the empty ones too low, so the real gap may be much wider than r²SCAN's, as it was by 1.5 to 2 eV in our tests of three dioxides.", "With spin–orbit coupling a gap in r²SCAN+rVV10 is usually too narrow, so it needn't be nearer the real one than the gap without.", "r²SCAN+rVV10 can choose the wrong magnetic order, or give one to a crystal that really has none."], "caution": "The crystal's structure or ground state is in some doubt; see the notes after the results.", "values": {"mean_charges_e": {"Hg": -0.03, "In": 0.66, "Pa": 2.06, "I": -0.55}, "mean_basin_volumes_Å3": {"Hg": 42.2, "In": 33.5, "Pa": 22.5, "I": 47.9}}, "structure": {"cell": {"a": 7.605, "b": 16.209, "c": 8.729, "beta": 119.54}, "sites": [["Hg", "4g", 0, 0.1794, 0], ["In", "4h", 0, 0.3281, 0.5], ["Pa", "2c", 0, 0, 0.5], ["I", "4i", 0.2216, 0, 0.2889], ["I", "8j", 0.2737, 0.1337, 0.7404]], "relaxed_in": "r²SCAN+rVV10", "starting_structure": "a calculated one from the Alexandria database"}, "ground_state": {"method": "r²SCAN+rVV10", "program": "our DFT code", "energy_above_hull_meV_per_atom": 97, "magnetic_order": "antiferromagnetic", "kind_of_order_is_decided_in_this_method": false}, "notes_on_the_results": {"notes": ["The remaining notes are on the crystal's structure and ground state.", "The crystal's relaxation moved far from the starting structure.", "The crystal's strongest bonds, judged by their lengths, formed layers before its relaxation, and now form a three-dimensional network.", "The ground state's moments on protactinium are the spins alone, without the orbital moments that spin–orbit coupling brings. The real moments on protactinium, and their order, may be quite different, or they may vanish.", "The magnetic order is undecided, since the lowest states are too close to rank with confidence. The spins lie 7.6 Å or more apart and hardly couple, so they would be paramagnetic at all but the lowest temperatures.", "The ground state's band edges weren't searched for again with spin–orbit coupling, so its gap with that may be too wide."]}, "run_times": {"this_property": ["Our DFT code, r²SCAN+rVV10 single point with Bader charges (22 atoms, 48 k-points, spin-polarised): 3.4 min on 16 vCPUs (Intel Xeon)."]}}